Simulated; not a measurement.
{"material": "Ti₂AlN on Ge(110)", "family": "metallic compounds on silicon and germanium", "design": {"semiconductor": "Ge", "face": "(110)", "contact": "Ti2AlN"}, "name": "Ti₂AlN on Ge(110)", "semiconductor": "Ge", "semiconductor_face": "(110)", "contact": "Ti2AlN", "contact_structure": "MAX phase", "contact_space_group": "P6_3/mmc", "spin": "none, so any magnetic order is left out", "terminating_element": null, "segregated_element": null, "method": "Periodic cells of alternating semiconductor and contact, each with two interfaces and its own orientation of the contact, which takes the strain. The learned potential PET-MAD chose each cell's endings and arrangement. Our DFT code then relaxed all but the semiconductor's middle in r²SCAN (PAW, 480 eV). A barrier joins r²SCAN's Fermi level to the bulk's HSE06 band edges through the electrostatic potential in that middle, with spin–orbit coupling in the valence edge. It and the interface energy are means of the cell's two interfaces. The interface energy is against the bulk semiconductor and the strained contact, whose strain energy is the learned potential's, at the chemical potentials given, which are in the middle of any range that is left free, and against the pure element for any added atoms. That with no reservoir has each cell at the potentials that favour it least, of those that the two crystals allow. A relaxation has settled once its forces are under 0.12 eV/Å and the next step promises under 0.03 eV, or once they are under 0.35 eV/Å and two steps have gained under 0.03 eV.", "check_against_measurements": {"summary": "This method failed its comparison with measurements on such contacts. Against published barriers of 12 compound contacts on Si and Ge, half of them sputtered nitrides and most with one reading, it was 0.30 eV off (root mean square). The difference between two contacts was 0.36 eV off, which is worse than the 0.26 eV of predicting none, and had the right sign in only 7 of 18 pairs that differ by 0.2 eV or more. Three of the nitrides, including the worst miss, had an amorphous layer at the interface, which the calculation lacks, but it fails without them too. SiGe and interface energies are unchecked. So these values are this method's, and aren't known to be a real contact's.", "properties": {}}, "known_limit": "In the comparison with measurements, six of the seven contacts on Ge whose electron barriers were calculated under 0.35 eV measure 0.49 to 0.60 eV. So a low calculated electron barrier on Ge, or a high one for holes, is probably not a real contact's.", "notes": ["every interface is clean and at 0 K; the search lets the outer 3 to 4 Å of each crystal mix, which for a reactive metal can take up most or all of the contact, as that may be only 11 Å thick", "the search is short and can miss the lowest arrangement, and the barriers have no image lowering or band bending", "the k-mesh is shifted to leave out the zone's centre, so states at a band's very edge aren't sampled; a negative barrier means that the Fermi level lies in the band, and its size is rough", "VASP supplied the band edges' small steps from the k-mesh to the true extrema, and the spin–orbit shift"], "caution": "Some of these results are doubtful; see the notes after them.", "electron_barrier_eV": 0.31, "hole_barrier_eV": 0.35, "hse06_band_gap_eV": 0.65, "interface_energy_J_per_m2": -0.49, "interface_energy_with_no_reservoir_J_per_m2": 1.61, "values_are": "means over the cells", "cells_without_a_result": 0, "barrier_standard_error_eV": 0.1, "barrier_standard_error_is": "from the 0.14 eV by which such a contact's cells usually scatter", "chemical_potentials_against_the_elements_eV": {"Ge": 0.0, "Ti": -0.86, "Al": -1.73, "N": -1.73}, "cells": [{"contact_face": "(0001)", "contact_strains_percent": [3.8, -4.7], "area_angstrom2": 91.1, "formula": "Al36Ge112N49Ti99", "electron_barrier_eV": 0.22, "hole_barrier_eV": 0.43, "interface_energy_J_per_m2": -0.49, "rough_electron_barriers_at_the_semiconductors_upper_and_lower_faces_from_the_field_in_its_middle_eV": [0.17, 0.27], "k_mesh": [6, 2, 1], "largest_force_eV_per_angstrom": 0.137, "relaxation_settled": true, "thickest_mixed_layer_angstrom": 0.5, "contact_atoms": 184, "contact_atoms_over_3.6_angstrom_from_the_semiconductors": 142, "structure_from_the_learned_potential": {"lattice_angstrom": [[0.0, 5.676, 0.0], [-16.053, 0.0, 0.0], [-5.767, 0.018, 53.632]], "species": ["Ti", "Ti", "Ti", "Ti", "Ti", "Ti", "Ti", "Ti", "Ti", "Ti", "Ti", "Ti", "N", "N", "N", "N", "N", "N", "N", "N", "N", "N", "N", "N", "Ti", "Ti", "Ti", "Ti", "Ti", "Ti", "Ti", "Ti", "Ti", "Ti", "Ti", "Ti", "Ge", "Ge", "Ge", "Ge", "Ge", "Ge", "Ge", "Ge", "Ti", "Ti", "Ge", "Ge", "Ge", "Ge", "Ge", "Ge", "Ge", "Ge", "Ge", "Ge", "Ge", "Ge", "Ge", "Ge", "Ge", "Ge", "Ge", "Ge", "Ge", "Ge", "Ge", "Ge", "Ge", "Ge", "Ge", "Ge", "Ge", "Ge", "Ge", "Ge", "Ge", "Ge", "Ge", "Ge", "Ge", "Ge", "Ge", "Ge", "Ge", "Ge", "Ge", "Ge", "Ge", "Ge", "Ge", "Ge", "Ge", "Ge", "Ge", "Ge", "Ge", "Ge", "Ge", "Ge", "Ge", "Ge", "Ge", "Ge", "Ge", "Ge", "Ge", "Ge", "Ge", "Ge", "Ge", "Ge", "Ge", "Ge", "Ge", "Ge", "Ge", "Ge", "Ge", "Ge", "Ge", "Ge", "Ge", "Ge", "Ge", "Ge", "Ge", "Ge", "Ge", "Ge", "Ge", "Ge", "Ge", "Ge", "Ge", "Ge", "Ge", "Ge", "Ge", "Ge", "Ge", "Ge", "Ti", "Ge", "Ge", "Ge", "Ge", "Ge", "Ge", "Ge", "Ge", "N", "Ti", "Ti", "Ti", "Ti", "Ti", "Ti", "Ti", "Ti", "Ti", "Ti", "Ti", "Ti", "N", "N", "N", "N", "N", "N", "N", "N", "N", "N", "N", "N", "Ti", "Ti", "Ti", "Ti", "Ti", "Ti", "Ti", "Ti", "Ti", "Ti", "Ti", "Ti", "Al", "Al", "Al", "Al", "Al", "Al", "Al", "Al", "Al", "Al", "Al", "Al", "Ti", "Ti", "Ti", "Ti", "Ti", "Ti", "Ti", "Ti", "Ti", "Ti", "Ti", "Ti", "N", "N", "N", "N", "N", "N", "N", "N", "N", "N", "N", "N", "Ti", "Ti", "Ti", "Ti", "Ti", "Ti", "Ti", "Ti", "Ti", "Ti", "Ti", "Ti", "Al", "Al", "Al", "Al", "Al", "Al", "Al", "Al", "Al", "Al", "Al", "Al", "Ti", "Ti", "Ti", "Ti", "Ti", "Ti", "Ti", "Ti", "Ti", "Ti", "Ti", "Ti", "N", "N", "N", "N", "N", "N", "N", "N", "N", "N", "N", "N", "Ti", "Ti", "Ti", "Ti", "Ti", "Ti", "Ti", "Ti", "Ti", "Ti", "Ti", "Ti", "Al", "Al", "Al", "Al", "Al", "Al", "Al", "Al", "Al", "Al", "Al", "Al"], "cartesian_positions_angstrom": [[-8.97, 4.192, -18.851], [-11.65, 2.78, -18.844], [-11.658, 5.631, -18.848], [-8.964, 1.369, -18.846], [-14.33, 1.346, -18.815], [-14.33, 4.213, -18.811], [-6.278, 5.613, -18.81], [-6.276, 2.774, -18.806], [-0.945, 2.787, -18.777], [-3.619, 1.363, -18.771], [-3.605, 4.196, -18.768], [-0.95, 5.621, -18.766], [-9.902, 5.623, -17.717], [-12.558, 4.225, -17.692], [-15.209, 2.77, -17.668], [-9.871, 2.787, -17.678], [-12.553, 1.362, -17.661], [-7.205, 4.186, -17.662], [-7.194, 1.366, -17.653], [-4.512, 5.606, -17.624], [-1.845, 1.379, -17.62], [-15.226, 5.62, -17.604], [-4.533, 2.771, -17.592], [-1.827, 4.208, -17.57], [-13.418, 2.799, -16.557], [-8.146, 5.611, -16.569], [-10.82, 4.21, -16.538], [-10.747, 1.367, -16.498], [-16.079, 4.162, -16.456], [-2.761, 2.8, -16.442], [-8.11, 2.776, -16.454], [-5.466, 4.185, -16.444], [-16.096, 1.383, -16.424], [-5.458, 1.309, -16.429], [-13.428, 5.638, -16.429], [-2.725, 5.644, -16.417], [-9.236, 4.362, -14.504], [-6.257, 2.686, -14.425], [-14.338, 1.821, -14.392], [-4.166, 5.196, -14.371], [-11.825, 5.707, -14.32], [-9.07, 1.4, -14.319], [-1.951, 1.632, -14.31], [-0.134, 5.531, -14.256], [-11.503, 2.735, -14.144], [-6.912, 5.638, -14.086], [-14.071, 2.87, -12.166], [-2.014, 2.817, -12.14], [-0.034, 4.301, -12.129], [-12.029, 4.35, -12.125], [-4.023, 4.239, -12.106], [-9.909, 2.806, -12.032], [-6.068, 2.87, -11.974], [-7.994, 4.397, -11.982], [-14.066, 1.442, -10.126], [-16.061, 5.68, -10.086], [-2.001, 1.434, -10.089], [-3.986, 5.661, -10.087], [-12.044, 5.707, -10.067], [-6.016, 1.36, -10.019], [-10.024, 1.425, -10.003], [-8.045, 5.68, -9.926], [-14.056, 2.822, -8.065], [-1.997, 2.832, -8.051], [-16.052, 4.269, -8.052], [-3.995, 4.267, -8.047], [-12.06, 4.264, -8.049], [-5.994, 2.828, -8.039], [-10.054, 2.845, -8.013], [-8.022, 4.222, -7.982], [-14.047, 1.419, -6.02], [-10.033, 1.419, -6.02], [-6.02, 1.419, -6.02], [-2.007, 1.419, -6.02], [-12.04, 0.0, -6.02], [-8.027, 0.0, -6.02], [-4.013, 0.0, -6.02], [0.0, 0.0, -6.02], [-12.04, 4.257, -4.013], [-8.027, 4.257, -4.013], [-4.013, 4.257, -4.013], [0.0, 4.257, -4.013], [-10.033, 2.838, -4.013], [-6.02, 2.838, -4.013], [-2.007, 2.838, -4.013], [-14.047, 2.838, -4.013], [-10.033, 1.419, -2.007], [-6.02, 1.419, -2.007], [-2.007, 1.419, -2.007], [-14.047, 1.419, -2.007], [-8.027, 0.0, -2.007], [-4.013, 0.0, -2.007], [0.0, 0.0, -2.007], [-12.04, 0.0, -2.007], [-8.027, 4.257, 0.0], [-4.013, 4.257, 0.0], [0.0, 4.257, 0.0], [-12.04, 4.257, 0.0], [-6.02, 2.838, 0.0], [-2.007, 2.838, 0.0], [-14.047, 2.838, 0.0], [-10.033, 2.838, 0.0], [-6.02, 1.419, 2.007], [-2.007, 1.419, 2.007], [-14.047, 1.419, 2.007], [-10.033, 1.419, 2.007], [-4.013, 0.0, 2.007], [0.0, 0.0, 2.007], [-12.04, 0.0, 2.007], [-8.027, 0.0, 2.007], [-4.013, 4.257, 4.013], [0.0, 4.257, 4.013], [-12.04, 4.257, 4.013], [-8.027, 4.257, 4.013], [-2.007, 2.838, 4.013], [-14.047, 2.838, 4.013], [-10.033, 2.838, 4.013], [-6.02, 2.838, 4.013], [-2.007, 1.419, 6.02], [-14.047, 1.419, 6.02], [-10.033, 1.419, 6.02], [-6.02, 1.419, 6.02], [0.0, 0.0, 6.02], [-12.04, 0.0, 6.02], [-8.027, 0.0, 6.02], [-4.013, 0.0, 6.02], [-10.009, 2.909, 7.981], [-0.053, 4.196, 7.984], [-14.062, 2.874, 7.996], [-12.053, 4.259, 8.024], [-2.06, 2.818, 8.036], [-5.978, 2.836, 8.041], [-7.967, 4.279, 8.062], [-4.014, 4.291, 8.061], [-0.001, 5.653, 9.916], [-14.104, 1.426, 9.942], [-10.129, 1.583, 10.018], [-12.087, 0.032, 10.01], [-1.98, 1.408, 10.048], [-5.961, 1.452, 10.08], [-7.966, 0.032, 10.094], [-3.971, 5.634, 10.147], [-9.875, 5.546, 12.012], [-10.519, 2.858, 12.202], [-5.869, 2.653, 12.228], [-3.9, 4.324, 12.274], [-15.932, 5.225, 12.33], [-1.848, 2.29, 12.326], [-14.5, 1.713, 12.367], [-7.298, 4.805, 12.355], [-12.495, 5.201, 12.397], [-9.347, 1.36, 13.133], [-8.555, 2.799, 14.291], [-11.157, 1.365, 14.326], [-0.468, 1.362, 14.356], [-3.147, 0.003, 14.372], [-3.2, 2.795, 14.384], [-11.196, 4.216, 14.403], [-5.826, 4.215, 14.416], [-13.914, -0.01, 14.407], [-5.837, 1.337, 14.424], [-13.865, 2.871, 14.44], [-0.516, 4.177, 14.437], [-8.531, -0.007, 14.465], [-2.276, 4.222, 15.538], [-12.976, 1.406, 15.543], [-7.607, 1.406, 15.543], [-15.627, 2.794, 15.569], [-10.271, 2.794, 15.563], [-4.911, 5.622, 15.57], [-2.246, 1.397, 15.577], [-4.952, 2.785, 15.577], [-7.6, 4.213, 15.59], [-10.3, -0.03, 15.6], [-15.66, -0.04, 15.602], [-12.96, 4.26, 15.612], [-12.052, 2.805, 16.717], [-4.021, 4.211, 16.728], [-4.025, 1.373, 16.729], [-1.366, -0.037, 16.731], [-1.354, 2.799, 16.733], [-12.059, -0.008, 16.731], [-9.374, 4.214, 16.733], [-6.715, 2.798, 16.737], [-6.703, -0.036, 16.74], [-14.742, 1.389, 16.747], [-9.371, 1.397, 16.742], [-14.741, 4.226, 16.753], [-8.462, 2.803, 18.975], [-8.458, -0.035, 18.973], [-11.134, 4.226, 18.968], [-13.805, 2.804, 18.975], [-11.132, 1.394, 18.971], [-13.811, -0.03, 18.976], [-0.441, 4.222, 18.977], [-3.106, 2.799, 18.972], [-0.441, 1.385, 18.972], [-3.11, -0.04, 18.972], [-5.784, 4.22, 18.972], [-5.784, 1.382, 18.975], [-6.705, 2.799, 21.21], [-6.705, -0.039, 21.21], [-9.381, 4.219, 21.21], [-12.055, 2.801, 21.21], [-9.38, 1.381, 21.209], [-12.056, -0.036, 21.21], [-14.732, 4.219, 21.211], [-1.355, 2.799, 21.212], [-14.732, 1.382, 21.21], [-1.355, -0.039, 21.212], [-4.03, 4.217, 21.21], [-4.03, 1.379, 21.211], [-7.612, 4.22, 22.375], [-7.612, 1.382, 22.375], [-10.287, -0.036, 22.375], [-12.962, 4.222, 22.375], [-10.287, 2.802, 22.375], [-12.962, 1.384, 22.375], [-15.639, -0.036, 22.376], [-2.262, 4.22, 22.376], [-15.639, 2.802, 22.376], [-2.262, 1.382, 22.377], [-4.937, -0.037, 22.376], [-4.937, 2.8, 22.376], [-8.518, 2.801, 23.543], [-8.518, -0.036, 23.543], [-11.193, 4.221, 23.543], [-13.868, 2.802, 23.543], [-11.193, 1.383, 23.543], [-13.868, -0.036, 23.543], [-0.491, 4.22, 23.544], [-3.168, 2.801, 23.544], [-0.491, 1.382, 23.544], [-3.168, -0.037, 23.544], [-5.844, 4.22, 23.543], [-5.844, 1.382, 23.543], [-6.764, 2.804, 25.778], [-6.764, -0.034, 25.778], [-9.436, 4.223, 25.778], [-12.11, 2.804, 25.777], [-9.436, 1.385, 25.778], [-12.11, -0.034, 25.777], [-14.787, 4.223, 25.776], [-1.412, 2.804, 25.776], [-14.787, 1.385, 25.776], [-1.412, -0.034, 25.776], [-4.09, 4.223, 25.777], [-4.09, 1.385, 25.777], [-8.522, 2.803, 28.018], [-8.522, -0.035, 28.018], [-11.194, 4.221, 28.016], [-13.869, 2.802, 28.013], [-11.194, 1.384, 28.016], [-13.869, -0.035, 28.013], [-0.495, 4.222, 28.012], [-3.175, 2.803, 28.013], [-0.495, 1.384, 28.012], [-3.175, -0.035, 28.013], [-5.85, 4.222, 28.017], [-5.85, 1.384, 28.017], [-7.616, 4.222, 29.185], [-7.616, 1.385, 29.185], [-10.287, -0.035, 29.184], [-12.962, 4.222, 29.18], [-10.287, 2.803, 29.184], [-12.962, 1.384, 29.18], [-15.641, -0.034, 29.176], [-2.268, 4.223, 29.176], [-15.641, 2.804, 29.176], [-2.268, 1.385, 29.176], [-4.944, -0.034, 29.181], [-4.945, 2.804, 29.181], [-6.712, 2.803, 30.356], [-6.712, -0.035, 30.356], [-9.381, 4.222, 30.357], [-12.054, 2.802, 30.35], [-9.381, 1.383, 30.356], [-12.054, -0.036, 30.349], [-14.733, 4.222, 30.343], [-1.361, 2.803, 30.341], [-14.732, 1.384, 30.342], [-1.361, -0.034, 30.341], [-4.04, 4.222, 30.348], [-4.04, 1.384, 30.348], [-8.465, 2.802, 32.602], [-8.464, -0.036, 32.606], [-11.124, 4.219, 32.592], [-13.8, 2.801, 32.571], [-11.127, 1.382, 32.59], [-13.801, -0.036, 32.57], [-0.44, 4.223, 32.563], [-3.125, 2.802, 32.577], [-0.436, 1.387, 32.562], [-3.125, -0.034, 32.572], [-5.801, 4.226, 32.594], [-5.801, 1.384, 32.596]]}, "structure_relaxed_in_r2scan": {"lattice_angstrom": [[0.0, 5.676, 0.0], [-16.053, 0.0, 0.0], [-5.825, 0.023, 53.636]], "species": ["Ti", "Ti", "Ti", "Ti", "Ti", "Ti", "Ti", "Ti", "Ti", "Ti", "Ti", "Ti", "N", "N", "N", "N", "N", "N", "N", "N", "N", "N", "N", "N", "Ti", "Ti", "Ti", "Ti", "Ti", "Ti", "Ti", "Ti", "Ti", "Ti", "Ti", "Ti", "Ge", "Ge", "Ge", "Ge", "Ge", "Ge", "Ge", "Ge", "Ti", "Ti", "Ge", "Ge", "Ge", "Ge", "Ge", "Ge", "Ge", "Ge", "Ge", "Ge", "Ge", "Ge", "Ge", "Ge", "Ge", "Ge", "Ge", "Ge", "Ge", "Ge", "Ge", "Ge", "Ge", "Ge", "Ge", "Ge", "Ge", "Ge", "Ge", "Ge", "Ge", "Ge", "Ge", "Ge", "Ge", "Ge", "Ge", "Ge", "Ge", "Ge", "Ge", "Ge", "Ge", "Ge", "Ge", "Ge", "Ge", "Ge", "Ge", "Ge", "Ge", "Ge", "Ge", "Ge", "Ge", "Ge", "Ge", "Ge", "Ge", "Ge", "Ge", "Ge", "Ge", "Ge", "Ge", "Ge", "Ge", "Ge", "Ge", "Ge", "Ge", "Ge", "Ge", "Ge", "Ge", "Ge", "Ge", "Ge", "Ge", "Ge", "Ge", "Ge", "Ge", "Ge", "Ge", "Ge", "Ge", "Ge", "Ge", "Ge", "Ge", "Ge", "Ge", "Ge", "Ge", "Ge", "Ti", "Ge", "Ge", "Ge", "Ge", "Ge", "Ge", "Ge", "Ge", "N", "Ti", "Ti", "Ti", "Ti", "Ti", "Ti", "Ti", "Ti", "Ti", "Ti", "Ti", "Ti", "N", "N", "N", "N", "N", "N", "N", "N", "N", "N", "N", "N", "Ti", "Ti", "Ti", "Ti", "Ti", "Ti", "Ti", "Ti", "Ti", "Ti", "Ti", "Ti", "Al", "Al", "Al", "Al", "Al", "Al", "Al", "Al", "Al", "Al", "Al", "Al", "Ti", "Ti", "Ti", "Ti", "Ti", "Ti", "Ti", "Ti", "Ti", "Ti", "Ti", "Ti", "N", "N", "N", "N", "N", "N", "N", "N", "N", "N", "N", "N", "Ti", "Ti", "Ti", "Ti", "Ti", "Ti", "Ti", "Ti", "Ti", "Ti", "Ti", "Ti", "Al", "Al", "Al", "Al", "Al", "Al", "Al", "Al", "Al", "Al", "Al", "Al", "Ti", "Ti", "Ti", "Ti", "Ti", "Ti", "Ti", "Ti", "Ti", "Ti", "Ti", "Ti", "N", "N", "N", "N", "N", "N", "N", "N", "N", "N", "N", "N", "Ti", "Ti", "Ti", "Ti", "Ti", "Ti", "Ti", "Ti", "Ti", "Ti", "Ti", "Ti", "Al", "Al", "Al", "Al", "Al", "Al", "Al", "Al", "Al", "Al", "Al", "Al"], "cartesian_positions_angstrom": [[-8.916, 4.188, -18.804], [-11.605, 2.781, -18.813], [-11.608, 5.629, -18.81], [-8.919, 1.368, -18.8], [-14.288, 1.334, -18.774], [-14.291, 4.209, -18.767], [-6.225, 5.605, -18.757], [-6.235, 2.766, -18.748], [-0.906, 2.773, -18.736], [-3.574, 1.347, -18.728], [-3.557, 4.182, -18.715], [-0.906, 5.619, -18.731], [-9.843, 5.619, -17.673], [-12.503, 4.229, -17.641], [-15.157, 2.744, -17.626], [-9.817, 2.786, -17.624], [-12.494, 1.354, -17.616], [-7.154, 4.184, -17.604], [-7.135, 1.357, -17.596], [-4.448, 5.592, -17.572], [-1.789, 1.368, -17.557], [-15.175, 5.609, -17.556], [-4.485, 2.75, -17.542], [-1.767, 4.2, -17.524], [-13.347, 2.799, -16.515], [-8.088, 5.605, -16.514], [-10.766, 4.211, -16.496], [-10.705, 1.382, -16.449], [-16.028, 4.147, -16.44], [-2.72, 2.79, -16.385], [-8.042, 2.783, -16.381], [-5.39, 4.168, -16.375], [-16.008, 1.358, -16.354], [-5.393, 1.286, -16.355], [-13.348, 5.645, -16.345], [-2.645, 5.635, -16.343], [-9.19, 4.352, -14.485], [-6.115, 2.668, -14.374], [-14.394, 1.988, -14.411], [-4.16, 5.236, -14.337], [-11.748, 5.654, -14.256], [-9.086, 1.419, -14.261], [-1.911, 1.689, -14.253], [-0.419, 5.394, -14.278], [-11.64, 2.698, -14.106], [-6.892, 5.63, -14.01], [-14.118, 2.87, -12.135], [-2.046, 2.827, -12.077], [-0.082, 4.317, -12.096], [-12.047, 4.314, -12.079], [-4.047, 4.293, -12.048], [-9.955, 2.75, -12.02], [-6.103, 2.952, -11.95], [-8.102, 4.388, -11.965], [-14.086, 1.442, -10.103], [-16.083, 5.697, -10.056], [-2.021, 1.448, -10.041], [-4.007, 5.699, -10.043], [-12.067, 5.693, -10.041], [-6.046, 1.391, -10.033], [-10.055, 1.414, -9.982], [-8.068, 5.691, -9.923], [-14.069, 2.827, -8.051], [-2.014, 2.852, -8.03], [-16.061, 4.27, -8.045], [-4.02, 4.269, -8.036], [-12.078, 4.258, -8.034], [-6.017, 2.835, -8.034], [-10.067, 2.852, -8.006], [-8.035, 4.23, -7.984], [-14.047, 1.419, -6.02], [-10.033, 1.419, -6.02], [-6.02, 1.419, -6.02], [-2.007, 1.419, -6.02], [-12.04, 0.0, -6.02], [-8.027, 0.0, -6.02], [-4.013, 0.0, -6.02], [0.0, 0.0, -6.02], [-12.04, 4.257, -4.013], [-8.027, 4.257, -4.013], [-4.013, 4.257, -4.013], [0.0, 4.257, -4.013], [-10.033, 2.838, -4.013], [-6.02, 2.838, -4.013], [-2.007, 2.838, -4.013], [-14.047, 2.838, -4.013], [-10.033, 1.419, -2.007], [-6.02, 1.419, -2.007], [-2.007, 1.419, -2.007], [-14.047, 1.419, -2.007], [-8.027, 0.0, -2.007], [-4.013, 0.0, -2.007], [0.0, 0.0, -2.007], [-12.04, 0.0, -2.007], [-8.027, 4.257, 0.0], [-4.013, 4.257, 0.0], [0.0, 4.257, 0.0], [-12.04, 4.257, 0.0], [-6.02, 2.838, 0.0], [-2.007, 2.838, 0.0], [-14.047, 2.838, 0.0], [-10.033, 2.838, 0.0], [-6.02, 1.419, 2.007], [-2.007, 1.419, 2.007], [-14.047, 1.419, 2.007], [-10.033, 1.419, 2.007], [-4.013, 0.0, 2.007], [0.0, 0.0, 2.007], [-12.04, 0.0, 2.007], [-8.027, 0.0, 2.007], [-4.013, 4.257, 4.013], [0.0, 4.257, 4.013], [-12.04, 4.257, 4.013], [-8.027, 4.257, 4.013], [-2.007, 2.838, 4.013], [-14.047, 2.838, 4.013], [-10.033, 2.838, 4.013], [-6.02, 2.838, 4.013], [-2.007, 1.419, 6.02], [-14.047, 1.419, 6.02], [-10.033, 1.419, 6.02], [-6.02, 1.419, 6.02], [0.0, 0.0, 6.02], [-12.04, 0.0, 6.02], [-8.027, 0.0, 6.02], [-4.013, 0.0, 6.02], [-10.009, 2.903, 7.989], [-0.048, 4.192, 7.961], [-14.054, 2.889, 7.981], [-12.05, 4.279, 8.042], [-2.047, 2.809, 8.023], [-5.97, 2.855, 8.014], [-7.967, 4.28, 8.054], [-3.992, 4.29, 8.045], [0.018, 5.637, 9.887], [-14.14, 1.458, 9.929], [-10.084, 1.557, 10.012], [-12.109, 0.088, 9.999], [-1.943, 1.419, 10.04], [-5.925, 1.464, 10.036], [-7.913, 0.021, 10.075], [-3.946, 5.645, 10.114], [-9.905, 5.576, 12.0], [-10.494, 2.841, 12.206], [-5.734, 2.58, 12.198], [-3.951, 4.374, 12.242], [-15.837, 5.14, 12.276], [-1.733, 2.379, 12.28], [-14.741, 1.818, 12.314], [-7.402, 4.673, 12.316], [-12.458, 5.234, 12.396], [-9.334, 1.359, 13.125], [-8.575, 2.792, 14.306], [-11.164, 1.339, 14.326], [-0.502, 1.339, 14.309], [-3.178, -0.013, 14.378], [-3.183, 2.783, 14.319], [-11.207, 4.205, 14.375], [-5.852, 4.208, 14.358], [-13.923, -0.017, 14.353], [-5.85, 1.329, 14.42], [-13.87, 2.856, 14.401], [-0.512, 4.166, 14.389], [-8.546, -0.02, 14.411], [-2.286, 4.21, 15.498], [-12.993, 1.395, 15.51], [-7.622, 1.395, 15.528], [-15.639, 2.775, 15.532], [-10.296, 2.781, 15.565], [-4.93, 5.604, 15.543], [-2.26, 1.389, 15.543], [-4.958, 2.776, 15.539], [-7.614, 4.208, 15.565], [-10.318, -0.048, 15.6], [-15.672, -0.057, 15.561], [-12.971, 4.253, 15.581], [-12.074, 2.792, 16.703], [-4.052, 4.194, 16.71], [-4.052, 1.366, 16.706], [-1.391, -0.049, 16.711], [-1.376, 2.79, 16.704], [-12.09, -0.019, 16.717], [-9.384, 4.205, 16.72], [-6.722, 2.796, 16.721], [-6.713, -0.049, 16.723], [-14.765, 1.372, 16.721], [-9.386, 1.378, 16.73], [-14.759, 4.209, 16.718], [-8.412, 2.796, 18.966], [-8.412, -0.045, 18.965], [-11.102, 4.224, 18.956], [-13.773, 2.79, 18.958], [-11.095, 1.39, 18.961], [-13.784, -0.047, 18.965], [-0.398, 4.218, 18.958], [-3.066, 2.786, 18.959], [-0.408, 1.377, 18.959], [-3.078, -0.052, 18.959], [-5.746, 4.212, 18.964], [-5.737, 1.382, 18.962], [-6.723, 2.796, 21.204], [-6.722, -0.041, 21.205], [-9.399, 4.215, 21.205], [-12.076, 2.798, 21.203], [-9.399, 1.377, 21.203], [-12.076, -0.039, 21.202], [-14.752, 4.214, 21.204], [-1.37, 2.797, 21.208], [-14.752, 1.377, 21.203], [-1.374, -0.042, 21.202], [-4.046, 4.213, 21.207], [-4.047, 1.375, 21.206], [-7.618, 4.216, 22.376], [-7.618, 1.377, 22.38], [-10.294, -0.041, 22.378], [-12.969, 4.217, 22.377], [-10.294, 2.796, 22.379], [-12.97, 1.379, 22.378], [-15.645, -0.041, 22.377], [-2.267, 4.215, 22.381], [-15.644, 2.796, 22.38], [-2.266, 1.377, 22.378], [-4.941, -0.043, 22.379], [-4.942, 2.796, 22.379], [-8.512, 2.797, 23.553], [-8.513, -0.042, 23.554], [-11.189, 4.216, 23.553], [-13.864, 2.798, 23.554], [-11.189, 1.378, 23.554], [-13.864, -0.041, 23.555], [-0.486, 4.216, 23.556], [-3.163, 2.796, 23.556], [-0.486, 1.377, 23.556], [-3.161, -0.041, 23.556], [-5.839, 4.215, 23.554], [-5.837, 1.377, 23.555], [-6.819, 2.796, 25.794], [-6.82, -0.041, 25.794], [-9.492, 4.217, 25.794], [-12.166, 2.796, 25.794], [-9.491, 1.378, 25.794], [-12.167, -0.041, 25.794], [-14.842, 4.217, 25.796], [-1.467, 2.797, 25.794], [-14.842, 1.378, 25.795], [-1.465, -0.041, 25.795], [-4.144, 4.216, 25.793], [-4.145, 1.379, 25.794], [-8.514, 2.797, 28.036], [-8.512, -0.041, 28.036], [-11.184, 4.216, 28.035], [-13.86, 2.798, 28.036], [-11.184, 1.377, 28.036], [-13.859, -0.041, 28.035], [-0.485, 4.216, 28.032], [-3.163, 2.798, 28.031], [-0.484, 1.379, 28.033], [-3.164, -0.04, 28.032], [-5.84, 4.216, 28.035], [-5.841, 1.379, 28.034], [-7.618, 4.216, 29.212], [-7.617, 1.379, 29.213], [-10.289, -0.042, 29.213], [-12.963, 4.216, 29.21], [-10.288, 2.796, 29.211], [-12.963, 1.378, 29.211], [-15.641, -0.04, 29.206], [-2.27, 4.218, 29.206], [-15.642, 2.798, 29.209], [-2.27, 1.38, 29.206], [-4.947, -0.04, 29.209], [-4.947, 2.797, 29.208], [-6.726, 2.798, 30.391], [-6.726, -0.04, 30.389], [-9.394, 4.214, 30.388], [-12.064, 2.797, 30.385], [-9.394, 1.377, 30.389], [-12.066, -0.042, 30.388], [-14.744, 4.218, 30.383], [-1.374, 2.8, 30.379], [-14.744, 1.379, 30.383], [-1.374, -0.039, 30.379], [-4.055, 4.216, 30.382], [-4.054, 1.379, 30.38], [-8.419, 2.785, 32.645], [-8.43, -0.048, 32.647], [-11.075, 4.212, 32.642], [-13.746, 2.798, 32.618], [-11.081, 1.376, 32.638], [-13.75, -0.036, 32.623], [-0.392, 4.222, 32.607], [-3.086, 2.795, 32.617], [-0.388, 1.386, 32.607], [-3.084, -0.047, 32.612], [-5.757, 4.222, 32.637], [-5.76, 1.381, 32.635]]}}, {"contact_face": "(0001)", "contact_strains_percent": [-2.7, -4.7], "area_angstrom2": 113.9, "formula": "Al32Ge143N48Ti97", "electron_barrier_eV": 0.39, "hole_barrier_eV": 0.26, "interface_energy_J_per_m2": -0.49, "k_mesh": [6, 2, 1], "largest_force_eV_per_angstrom": 0.11, "relaxation_settled": true, "thickest_mixed_layer_angstrom": 0.4, "contact_atoms": 177, "contact_atoms_over_3.6_angstrom_from_the_semiconductors": 128, "structure_from_the_learned_potential": {"lattice_angstrom": [[0.0, 5.676, 0.0], [-20.067, 0.0, 0.0], [7.321, -2.768, 47.113]], "species": ["Ti", "Ti", "Ti", "Ti", "Ti", "Ti", "Ti", "Ti", "Ti", "Ti", "Ti", "Ti", "Ti", "Ti", "Ti", "Ti", "N", "N", "N", "N", "N", "N", "N", "N", "N", "N", "N", "N", "N", "N", "N", "N", "Ti", "Ti", "Ti", "Ti", "Ti", "Ti", "Ti", "Ti", "Ti", "Ti", "Ti", "Ti", "Ti", "Ti", "Ti", "Ti", "Ge", "Ge", "Ge", "Ge", "Ge", "Ge", "Ge", "Ge", "Ge", "Ge", "Ge", "Ti", "Ge", "Ge", "Ge", "Ge", "Ge", "Ge", "Ge", "Ge", "Ge", "Ge", "Ge", "Ge", "Ge", "Ge", "Ge", "Ge", "Ge", "Ge", "Ge", "Ge", "Ge", "Ge", "Ge", "Ge", "Ge", "Ge", "Ge", "Ge", "Ge", "Ge", "Ge", "Ge", "Ge", "Ge", "Ge", "Ge", "Ge", "Ge", "Ge", "Ge", "Ge", "Ge", "Ge", "Ge", "Ge", "Ge", "Ge", "Ge", "Ge", "Ge", "Ge", "Ge", "Ge", "Ge", "Ge", "Ge", "Ge", "Ge", "Ge", "Ge", "Ge", "Ge", "Ge", "Ge", "Ge", "Ge", "Ge", "Ge", "Ge", "Ge", "Ge", "Ge", "Ge", "Ge", "Ge", "Ge", "Ge", "Ge", "Ge", "Ge", "Ge", "Ge", "Ge", "Ge", "Ge", "Ge", "Ge", "Ge", "Ge", "Ge", "Ge", "Ge", "Ge", "Ge", "Ge", "Ge", "Ge", "Ge", "Ge", "Ge", "Ge", "Ge", "Ge", "Ge", "Ge", "Ge", "Ge", "Ge", "Ge", "Ge", "Ge", "Ge", "Ge", "Ge", "Ge", "Ge", "Ge", "Ge", "Ge", "Ge", "Ge", "Ge", "Ge", "Ge", "Ge", "Ge", "Ge", "Ge", "Ge", "Ge", "Ge", "Ge", "Ti", "Ti", "Ti", "Ti", "Ti", "Ti", "Ti", "Ti", "Ti", "Ti", "Ti", "Ti", "Ti", "Ti", "Ti", "Ti", "N", "N", "N", "N", "N", "N", "N", "N", "N", "N", "N", "N", "N", "N", "N", "N", "Ti", "Ti", "Ti", "Ti", "Ti", "Ti", "Ti", "Ti", "Ti", "Ti", "Ti", "Ti", "Ti", "Ti", "Ti", "Ti", "Al", "Al", "Al", "Al", "Al", "Al", "Al", "Al", "Al", "Al", "Al", "Al", "Al", "Al", "Al", "Al", "Ti", "Ti", "Ti", "Ti", "Ti", "Ti", "Ti", "Ti", "Ti", "Ti", "Ti", "Ti", "Ti", "Ti", "Ti", "Ti", "N", "N", "N", "N", "N", "N", "N", "N", "N", "N", "N", "N", "N", "N", "N", "N", "Ti", "Ti", "Ti", "Ti", "Ti", "Ti", "Ti", "Ti", "Ti", "Ti", "Ti", "Ti", "Ti", "Ti", "Ti", "Ti", "Al", "Al", "Al", "Al", "Al", "Al", "Al", "Al", "Al", "Al", "Al", "Al", "Al", "Al", "Al", "Al"], "cartesian_positions_angstrom": [[-3.113, 2.678, -18.889], [-0.587, 1.252, -18.894], [-0.593, 4.084, -18.891], [-3.115, 5.513, -18.888], [-18.14, 5.513, -18.865], [-10.624, 4.123, -18.854], [-5.622, 1.253, -18.863], [-8.123, 2.689, -18.855], [-18.144, 2.684, -18.863], [-10.631, 1.272, -18.848], [-5.621, 4.112, -18.857], [-13.138, 5.546, -18.839], [-13.131, 2.706, -18.841], [-15.64, 4.117, -18.837], [-15.641, 1.284, -18.837], [-8.119, 5.539, -18.845], [-1.443, 5.498, -17.717], [-6.456, 2.669, -17.695], [-1.447, 2.672, -17.698], [-3.958, 1.262, -17.687], [-11.455, 2.698, -17.668], [-3.95, 4.116, -17.682], [-8.945, 4.135, -17.672], [-13.968, 1.307, -17.657], [-18.982, 1.254, -17.677], [-11.477, 5.541, -17.655], [-18.996, 4.089, -17.666], [-13.974, 4.133, -17.64], [-16.478, 5.527, -17.647], [-8.976, 1.276, -17.645], [-16.49, 2.706, -17.643], [-6.468, 5.525, -17.635], [-2.273, 1.237, -16.531], [-4.785, 2.703, -16.504], [-9.795, 2.728, -16.506], [-19.85, 5.502, -16.504], [-12.296, 4.112, -16.484], [-2.297, 4.093, -16.472], [-17.329, 1.264, -16.467], [-14.794, 5.573, -16.44], [-7.285, 4.074, -16.464], [-19.858, 2.657, -16.475], [-14.818, 2.731, -16.447], [-7.304, 1.27, -16.428], [-4.79, 5.551, -16.432], [-9.818, 5.53, -16.405], [-12.286, 1.302, -16.395], [-17.352, 4.116, -16.399], [-0.668, 3.982, -14.445], [-3.211, 2.377, -14.418], [-8.144, 5.306, -14.361], [-18.362, 0.031, -14.359], [-5.906, 1.774, -14.334], [-18.218, 2.536, -14.342], [-13.957, 1.601, -14.308], [-10.096, 1.457, -14.291], [-3.286, 5.364, -14.289], [-12.102, 5.42, -14.263], [-15.878, 4.994, -14.264], [-0.799, 1.026, -13.948], [-10.02, 2.767, -12.176], [-8.003, 4.208, -12.162], [-12.044, 4.19, -12.128], [-5.944, 2.855, -12.124], [-14.028, 2.726, -12.086], [-3.833, 4.186, -12.088], [-15.992, 4.203, -11.965], [-1.854, 2.626, -11.967], [-18.171, 3.106, -11.954], [-0.182, 4.484, -11.947], [-6.013, 1.399, -10.121], [-8.025, 5.648, -10.134], [-10.026, 1.396, -10.116], [-12.006, 5.611, -10.092], [-18.076, 1.46, -10.087], [-4.017, 5.637, -10.07], [-16.029, 0.056, -10.056], [-13.982, 1.387, -10.04], [-0.044, 0.101, -9.888], [-2.073, 1.422, -9.878], [-8.024, 4.263, -8.07], [-6.036, 2.802, -8.067], [-10.018, 2.807, -8.068], [-16.043, 4.28, -8.051], [-14.029, 2.84, -8.044], [-18.036, 2.831, -8.039], [-12.012, 4.247, -8.04], [-4.06, 4.268, -8.03], [-20.049, 4.241, -7.994], [-2.039, 2.893, -7.961], [-14.047, 1.419, -6.02], [-10.033, 1.419, -6.02], [-6.02, 1.419, -6.02], [-2.007, 1.419, -6.02], [-18.06, 1.419, -6.02], [-12.04, 0.0, -6.02], [-8.027, 0.0, -6.02], [-4.013, 0.0, -6.02], [0.0, 0.0, -6.02], [-16.053, 0.0, -6.02], [-12.04, 4.257, -4.013], [-8.027, 4.257, -4.013], [-4.013, 4.257, -4.013], [0.0, 4.257, -4.013], [-16.053, 4.257, -4.013], [-10.033, 2.838, -4.013], [-6.02, 2.838, -4.013], [-2.007, 2.838, -4.013], [-18.06, 2.838, -4.013], [-14.047, 2.838, -4.013], [-10.033, 1.419, -2.007], [-6.02, 1.419, -2.007], [-2.007, 1.419, -2.007], [-18.06, 1.419, -2.007], [-14.047, 1.419, -2.007], [-8.027, 0.0, -2.007], [-4.013, 0.0, -2.007], [0.0, 0.0, -2.007], [-16.053, 0.0, -2.007], [-12.04, 0.0, -2.007], [-8.027, 4.257, 0.0], [-4.013, 4.257, 0.0], [0.0, 4.257, 0.0], [-16.053, 4.257, 0.0], [-12.04, 4.257, 0.0], [-6.02, 2.838, 0.0], [-2.007, 2.838, 0.0], [-18.06, 2.838, 0.0], [-14.047, 2.838, 0.0], [-10.033, 2.838, 0.0], [-6.02, 1.419, 2.007], [-2.007, 1.419, 2.007], [-18.06, 1.419, 2.007], [-14.047, 1.419, 2.007], [-10.033, 1.419, 2.007], [-4.013, 0.0, 2.007], [0.0, 0.0, 2.007], [-16.053, 0.0, 2.007], [-12.04, 0.0, 2.007], [-8.027, 0.0, 2.007], [-4.013, 4.257, 4.013], [0.0, 4.257, 4.013], [-16.053, 4.257, 4.013], [-12.04, 4.257, 4.013], [-8.027, 4.257, 4.013], [-2.007, 2.838, 4.013], [-18.06, 2.838, 4.013], [-14.047, 2.838, 4.013], [-10.033, 2.838, 4.013], [-6.02, 2.838, 4.013], [-2.007, 1.419, 6.02], [-18.06, 1.419, 6.02], [-14.047, 1.419, 6.02], [-10.033, 1.419, 6.02], [-6.02, 1.419, 6.02], [0.0, 0.0, 6.02], [-16.053, 0.0, 6.02], [-12.04, 0.0, 6.02], [-8.027, 0.0, 6.02], [-4.013, 0.0, 6.02], [-5.996, 2.92, 7.95], [-8.017, 4.232, 7.996], [-14.121, 2.87, 7.997], [-20.018, 4.216, 8.014], [-12.088, 4.218, 8.028], [-1.97, 2.844, 8.036], [-3.986, 4.274, 8.034], [-16.1, 4.283, 8.045], [-18.048, 2.781, 8.065], [-10.04, 2.829, 8.073], [-7.846, 0.025, 9.916], [-9.999, 1.202, 9.933], [-4.077, 0.145, 9.934], [-12.16, 0.062, 9.944], [-1.939, 1.317, 9.961], [-6.007, 1.702, 10.032], [-14.113, 1.517, 10.018], [-20.047, 5.537, 10.068], [-16.052, 5.662, 10.09], [-18.086, 1.365, 10.103], [-16.105, 4.362, 12.2], [-4.371, 2.575, 12.218], [-18.016, 2.622, 12.224], [-7.153, 5.046, 12.235], [-7.282, 2.448, 12.246], [-1.818, 2.092, 12.245], [-9.995, 4.203, 12.254], [-14.139, 2.588, 12.255], [-4.377, 5.136, 12.257], [-20.03, 4.388, 12.271], [-12.432, 5.11, 12.273], [-9.946, 1.706, 12.298], [-15.855, 2.75, 14.326], [-18.33, 4.199, 14.336], [-3.332, 1.309, 14.336], [-8.288, 1.306, 14.35], [-10.803, 5.611, 14.345], [-13.333, 1.312, 14.364], [-0.802, 5.644, 14.376], [-3.309, 4.145, 14.386], [-8.337, 4.162, 14.4], [-13.355, 4.144, 14.387], [-0.765, 2.781, 14.39], [-5.82, 5.613, 14.421], [-5.81, 2.766, 14.421], [-10.828, 2.788, 14.428], [-15.853, 5.618, 14.424], [-18.35, 1.326, 14.427], [-1.628, 4.189, 15.563], [-9.166, 2.744, 15.585], [-9.161, 5.587, 15.587], [-14.177, 5.586, 15.577], [-11.671, 1.335, 15.585], [-19.176, 2.769, 15.58], [-11.678, 4.19, 15.591], [-16.677, 4.183, 15.587], [-19.213, 5.589, 15.593], [-1.648, 1.365, 15.599], [-14.186, 2.74, 15.598], [-16.698, 1.351, 15.6], [-6.655, 4.185, 15.61], [-6.654, 1.35, 15.611], [-4.148, 5.578, 15.613], [-4.142, 2.75, 15.614], [-2.474, 5.6, 16.772], [-15.021, 4.173, 16.778], [-12.516, 5.596, 16.78], [-20.04, 4.18, 16.778], [-15.023, 1.335, 16.779], [-12.515, 2.75, 16.783], [-10.004, 1.331, 16.789], [-2.476, 2.767, 16.783], [-17.527, 2.77, 16.782], [-17.535, 5.596, 16.783], [-20.036, 1.347, 16.782], [-10.007, 4.176, 16.797], [-7.503, 2.758, 16.802], [-7.499, 5.598, 16.805], [-4.983, 1.335, 16.803], [-4.99, 4.173, 16.81], [-15.866, 5.598, 19.047], [-15.865, 2.761, 19.046], [-13.356, 4.18, 19.047], [-10.849, 5.598, 19.052], [-13.357, 1.341, 19.048], [-10.849, 2.759, 19.052], [-8.342, 4.182, 19.059], [-5.832, 5.6, 19.062], [-8.343, 1.344, 19.059], [-5.833, 2.762, 19.061], [-3.32, 4.185, 19.054], [-0.816, 5.602, 19.045], [-3.319, 1.346, 19.051], [-0.815, 2.766, 19.049], [-18.376, 4.183, 19.047], [-18.374, 1.347, 19.046], [-17.535, 5.598, 21.315], [-17.535, 2.76, 21.315], [-15.025, 4.177, 21.316], [-12.516, 5.596, 21.318], [-15.025, 1.339, 21.316], [-12.516, 2.758, 21.319], [-10.007, 4.178, 21.323], [-7.499, 5.599, 21.326], [-10.007, 1.34, 21.323], [-7.499, 2.761, 21.327], [-4.99, 4.181, 21.326], [-2.483, 5.6, 21.323], [-4.99, 1.343, 21.326], [-2.483, 2.762, 21.322], [-20.043, 4.18, 21.318], [-20.043, 1.342, 21.318], [-16.692, 4.179, 22.513], [-16.693, 1.341, 22.513], [-14.183, 2.759, 22.515], [-11.673, 4.179, 22.518], [-14.183, 5.597, 22.515], [-11.673, 1.341, 22.519], [-9.164, 2.762, 22.522], [-6.655, 4.183, 22.524], [-9.164, 5.6, 22.522], [-6.655, 1.345, 22.524], [-4.148, 2.764, 22.524], [-1.641, 4.183, 22.52], [-4.148, 5.602, 22.524], [-1.641, 1.345, 22.52], [-19.201, 2.762, 22.515], [-19.201, 5.6, 22.515], [-15.851, 5.597, 23.714], [-15.85, 2.759, 23.714], [-13.339, 4.177, 23.716], [-10.828, 5.598, 23.721], [-13.339, 1.339, 23.716], [-10.828, 2.76, 23.721], [-8.32, 4.182, 23.726], [-5.813, 5.603, 23.728], [-8.32, 1.344, 23.726], [-5.814, 2.765, 23.727], [-3.306, 4.184, 23.726], [-0.8, 5.602, 23.721], [-3.306, 1.346, 23.726], [-0.799, 2.763, 23.721], [-18.36, 4.18, 23.716], [-18.36, 1.342, 23.715], [-17.521, 5.597, 25.978], [-17.521, 2.758, 25.974], [-15.007, 4.174, 25.968], [-12.489, 5.591, 25.972], [-15.007, 1.336, 25.969], [-12.489, 2.753, 25.973], [-9.981, 4.178, 25.988], [-7.477, 5.605, 25.995], [-9.981, 1.34, 25.987], [-7.478, 2.768, 25.996], [-4.971, 4.189, 25.994], [-2.464, 5.604, 25.989], [-4.971, 1.354, 25.993], [-2.462, 2.769, 25.99], [-20.026, 4.182, 25.983], [-20.026, 1.347, 25.988]]}, "structure_relaxed_in_r2scan": {"lattice_angstrom": [[0.0, 5.676, 0.0], [-20.067, 0.0, 0.0], [7.311, -2.755, 47.074]], "species": ["Ti", "Ti", "Ti", "Ti", "Ti", "Ti", "Ti", "Ti", "Ti", "Ti", "Ti", "Ti", "Ti", "Ti", "Ti", "Ti", "N", "N", "N", "N", "N", "N", "N", "N", "N", "N", "N", "N", "N", "N", "N", "N", "Ti", "Ti", "Ti", "Ti", "Ti", "Ti", "Ti", "Ti", "Ti", "Ti", "Ti", "Ti", "Ti", "Ti", "Ti", "Ti", "Ge", "Ge", "Ge", "Ge", "Ge", "Ge", "Ge", "Ge", "Ge", "Ge", "Ge", "Ti", "Ge", "Ge", "Ge", "Ge", "Ge", "Ge", "Ge", "Ge", "Ge", "Ge", "Ge", "Ge", "Ge", "Ge", "Ge", "Ge", "Ge", "Ge", "Ge", "Ge", "Ge", "Ge", "Ge", "Ge", "Ge", "Ge", "Ge", "Ge", "Ge", "Ge", "Ge", "Ge", "Ge", "Ge", "Ge", "Ge", "Ge", "Ge", "Ge", "Ge", "Ge", "Ge", "Ge", "Ge", "Ge", "Ge", "Ge", "Ge", "Ge", "Ge", "Ge", "Ge", "Ge", "Ge", "Ge", "Ge", "Ge", "Ge", "Ge", "Ge", "Ge", "Ge", "Ge", "Ge", "Ge", "Ge", "Ge", "Ge", "Ge", "Ge", "Ge", "Ge", "Ge", "Ge", "Ge", "Ge", "Ge", "Ge", "Ge", "Ge", "Ge", "Ge", "Ge", "Ge", "Ge", "Ge", "Ge", "Ge", "Ge", "Ge", "Ge", "Ge", "Ge", "Ge", "Ge", "Ge", "Ge", "Ge", "Ge", "Ge", "Ge", "Ge", "Ge", "Ge", "Ge", "Ge", "Ge", "Ge", "Ge", "Ge", "Ge", "Ge", "Ge", "Ge", "Ge", "Ge", "Ge", "Ge", "Ge", "Ge", "Ge", "Ge", "Ge", "Ge", "Ge", "Ge", "Ge", "Ge", "Ge", "Ge", "Ge", "Ge", "Ti", "Ti", "Ti", "Ti", "Ti", "Ti", "Ti", "Ti", "Ti", "Ti", "Ti", "Ti", "Ti", "Ti", "Ti", "Ti", "N", "N", "N", "N", "N", "N", "N", "N", "N", "N", "N", "N", "N", "N", "N", "N", "Ti", "Ti", "Ti", "Ti", "Ti", "Ti", "Ti", "Ti", "Ti", "Ti", "Ti", "Ti", "Ti", "Ti", "Ti", "Ti", "Al", "Al", "Al", "Al", "Al", "Al", "Al", "Al", "Al", "Al", "Al", "Al", "Al", "Al", "Al", "Al", "Ti", "Ti", "Ti", "Ti", "Ti", "Ti", "Ti", "Ti", "Ti", "Ti", "Ti", "Ti", "Ti", "Ti", "Ti", "Ti", "N", "N", "N", "N", "N", "N", "N", "N", "N", "N", "N", "N", "N", "N", "N", "N", "Ti", "Ti", "Ti", "Ti", "Ti", "Ti", "Ti", "Ti", "Ti", "Ti", "Ti", "Ti", "Ti", "Ti", "Ti", "Ti", "Al", "Al", "Al", "Al", "Al", "Al", "Al", "Al", "Al", "Al", "Al", "Al", "Al", "Al", "Al", "Al"], "cartesian_positions_angstrom": [[-3.109, 2.653, -18.795], [-0.576, 1.241, -18.802], [-0.586, 4.075, -18.8], [-3.112, 5.487, -18.796], [-18.129, 5.515, -18.79], [-10.616, 4.126, -18.77], [-5.613, 1.232, -18.791], [-8.12, 2.681, -18.784], [-18.134, 2.69, -18.78], [-10.619, 1.263, -18.772], [-5.614, 4.085, -18.794], [-13.119, 5.554, -18.774], [-13.112, 2.714, -18.775], [-15.625, 4.122, -18.769], [-15.62, 1.297, -18.776], [-8.116, 5.522, -18.772], [-1.438, 5.469, -17.62], [-6.448, 2.651, -17.613], [-1.43, 2.642, -17.605], [-3.948, 1.226, -17.593], [-11.44, 2.689, -17.579], [-3.949, 4.077, -17.584], [-8.944, 4.125, -17.563], [-13.945, 1.318, -17.588], [-18.962, 1.268, -17.598], [-11.461, 5.541, -17.564], [-18.979, 4.093, -17.577], [-13.946, 4.151, -17.571], [-16.449, 5.541, -17.591], [-8.966, 1.267, -17.562], [-16.46, 2.714, -17.561], [-6.459, 5.493, -17.58], [-2.256, 1.199, -16.43], [-4.783, 2.645, -16.395], [-9.798, 2.713, -16.406], [-19.835, 5.525, -16.431], [-12.274, 4.104, -16.4], [-2.28, 4.024, -16.393], [-17.304, 1.274, -16.418], [-14.764, 5.596, -16.381], [-7.279, 4.056, -16.39], [-19.838, 2.67, -16.357], [-14.795, 2.762, -16.364], [-7.285, 1.241, -16.393], [-4.8, 5.496, -16.362], [-9.799, 5.516, -16.299], [-12.272, 1.294, -16.312], [-17.312, 4.137, -16.336], [-0.653, 4.229, -14.37], [-3.26, 2.279, -14.313], [-7.983, 5.47, -14.276], [-18.204, -0.066, -14.258], [-6.41, 2.272, -14.316], [-18.114, 2.486, -14.302], [-14.107, 1.462, -14.232], [-10.193, 1.469, -14.194], [-3.174, 5.305, -14.229], [-12.007, 5.418, -14.177], [-15.572, 4.583, -14.28], [-0.643, 1.209, -13.938], [-10.001, 2.82, -12.13], [-8.054, 4.384, -12.077], [-12.072, 4.145, -12.088], [-6.036, 3.013, -12.058], [-14.019, 2.605, -12.024], [-3.891, 4.285, -12.014], [-15.929, 4.123, -11.931], [-1.995, 2.665, -11.975], [-18.099, 3.004, -11.933], [-0.107, 4.331, -11.921], [-6.045, 1.467, -10.1], [-8.066, 5.735, -10.045], [-10.062, 1.447, -10.068], [-12.002, 5.59, -10.057], [-18.056, 1.395, -10.076], [-4.056, 5.697, -10.011], [-16.007, -0.0, -10.039], [-13.975, 1.337, -9.968], [-0.053, 0.079, -9.938], [-2.084, 1.417, -9.893], [-8.036, 4.276, -8.048], [-6.047, 2.832, -8.044], [-10.034, 2.831, -8.032], [-16.052, 4.247, -8.036], [-14.028, 2.837, -8.024], [-18.046, 2.812, -8.048], [-12.018, 4.243, -8.014], [-4.063, 4.265, -8.017], [-20.052, 4.24, -8.013], [-2.034, 2.894, -7.975], [-14.047, 1.419, -6.02], [-10.033, 1.419, -6.02], [-6.02, 1.419, -6.02], [-2.007, 1.419, -6.02], [-18.06, 1.419, -6.02], [-12.04, 0.0, -6.02], [-8.027, 0.0, -6.02], [-4.013, 0.0, -6.02], [0.0, 0.0, -6.02], [-16.053, 0.0, -6.02], [-12.04, 4.257, -4.013], [-8.027, 4.257, -4.013], [-4.013, 4.257, -4.013], [0.0, 4.257, -4.013], [-16.053, 4.257, -4.013], [-10.033, 2.838, -4.013], [-6.02, 2.838, -4.013], [-2.007, 2.838, -4.013], [-18.06, 2.838, -4.013], [-14.047, 2.838, -4.013], [-10.033, 1.419, -2.007], [-6.02, 1.419, -2.007], [-2.007, 1.419, -2.007], [-18.06, 1.419, -2.007], [-14.047, 1.419, -2.007], [-8.027, 0.0, -2.007], [-4.013, 0.0, -2.007], [0.0, 0.0, -2.007], [-16.053, 0.0, -2.007], [-12.04, 0.0, -2.007], [-8.027, 4.257, 0.0], [-4.013, 4.257, 0.0], [0.0, 4.257, 0.0], [-16.053, 4.257, 0.0], [-12.04, 4.257, 0.0], [-6.02, 2.838, 0.0], [-2.007, 2.838, 0.0], [-18.06, 2.838, 0.0], [-14.047, 2.838, 0.0], [-10.033, 2.838, 0.0], [-6.02, 1.419, 2.007], [-2.007, 1.419, 2.007], [-18.06, 1.419, 2.007], [-14.047, 1.419, 2.007], [-10.033, 1.419, 2.007], [-4.013, 0.0, 2.007], [0.0, 0.0, 2.007], [-16.053, 0.0, 2.007], [-12.04, 0.0, 2.007], [-8.027, 0.0, 2.007], [-4.013, 4.257, 4.013], [0.0, 4.257, 4.013], [-16.053, 4.257, 4.013], [-12.04, 4.257, 4.013], [-8.027, 4.257, 4.013], [-2.007, 2.838, 4.013], [-18.06, 2.838, 4.013], [-14.047, 2.838, 4.013], [-10.033, 2.838, 4.013], [-6.02, 2.838, 4.013], [-2.007, 1.419, 6.02], [-18.06, 1.419, 6.02], [-14.047, 1.419, 6.02], [-10.033, 1.419, 6.02], [-6.02, 1.419, 6.02], [0.0, 0.0, 6.02], [-16.053, 0.0, 6.02], [-12.04, 0.0, 6.02], [-8.027, 0.0, 6.02], [-4.013, 0.0, 6.02], [-5.994, 2.93, 7.929], [-8.031, 4.214, 7.972], [-14.12, 2.888, 7.967], [-20.02, 4.216, 8.006], [-12.086, 4.221, 8.015], [-1.965, 2.84, 8.026], [-3.978, 4.274, 8.029], [-16.096, 4.294, 8.043], [-18.046, 2.781, 8.062], [-10.05, 2.819, 8.066], [-7.869, 0.002, 9.888], [-10.001, 1.199, 9.928], [-4.101, 0.171, 9.914], [-12.161, 0.061, 9.924], [-1.943, 1.325, 9.954], [-6.069, 1.66, 9.965], [-14.079, 1.565, 9.99], [-20.059, 5.515, 10.072], [-16.016, 5.691, 10.088], [-18.083, 1.348, 10.103], [-16.064, 4.372, 12.177], [-4.364, 2.564, 12.207], [-17.914, 2.63, 12.188], [-7.207, 5.094, 12.216], [-7.205, 2.433, 12.207], [-1.714, 2.081, 12.236], [-10.039, 4.275, 12.192], [-13.981, 2.616, 12.219], [-4.308, 5.213, 12.246], [-20.006, 4.276, 12.228], [-12.546, 5.262, 12.275], [-10.028, 1.687, 12.288], [-15.875, 2.768, 14.294], [-18.338, 4.213, 14.311], [-3.298, 1.338, 14.327], [-8.298, 1.309, 14.334], [-10.841, 5.597, 14.345], [-13.347, 1.299, 14.348], [-0.795, 5.66, 14.346], [-3.3, 4.161, 14.375], [-8.321, 4.147, 14.376], [-13.381, 4.144, 14.34], [-0.766, 2.786, 14.389], [-5.8, 5.62, 14.379], [-5.804, 2.778, 14.409], [-10.838, 2.782, 14.412], [-15.862, 5.636, 14.41], [-18.342, 1.339, 14.4], [-1.624, 4.208, 15.549], [-9.171, 2.738, 15.567], [-9.163, 5.58, 15.553], [-14.192, 5.581, 15.563], [-11.684, 1.339, 15.551], [-19.172, 2.778, 15.564], [-11.696, 4.184, 15.574], [-16.678, 4.19, 15.566], [-19.202, 5.598, 15.551], [-1.634, 1.374, 15.581], [-14.196, 2.743, 15.566], [-16.701, 1.369, 15.576], [-6.647, 4.194, 15.593], [-6.648, 1.349, 15.585], [-4.134, 5.596, 15.587], [-4.13, 2.758, 15.599], [-2.467, 5.613, 16.766], [-15.021, 4.17, 16.763], [-12.514, 5.597, 16.756], [-20.03, 4.196, 16.76], [-15.028, 1.342, 16.763], [-12.52, 2.75, 16.763], [-10.001, 1.33, 16.769], [-2.462, 2.78, 16.771], [-17.523, 2.786, 16.77], [-17.53, 5.602, 16.767], [-20.026, 1.352, 16.765], [-10.006, 4.175, 16.769], [-7.501, 2.759, 16.772], [-7.496, 5.602, 16.773], [-4.975, 1.343, 16.78], [-4.973, 4.186, 16.783], [-15.889, 5.594, 19.046], [-15.884, 2.758, 19.05], [-13.378, 4.178, 19.042], [-10.875, 5.596, 19.045], [-13.381, 1.341, 19.044], [-10.872, 2.756, 19.045], [-8.365, 4.187, 19.05], [-5.852, 5.606, 19.053], [-8.364, 1.346, 19.051], [-5.853, 2.765, 19.05], [-3.337, 4.194, 19.05], [-0.83, 5.604, 19.048], [-3.335, 1.354, 19.049], [-0.829, 2.769, 19.048], [-18.394, 4.186, 19.051], [-18.39, 1.351, 19.05], [-17.525, 5.601, 21.326], [-17.526, 2.762, 21.327], [-15.016, 4.179, 21.324], [-12.508, 5.598, 21.325], [-15.016, 1.34, 21.325], [-12.508, 2.761, 21.324], [-9.998, 4.182, 21.326], [-7.491, 5.606, 21.328], [-9.998, 1.345, 21.327], [-7.489, 2.767, 21.329], [-4.982, 4.186, 21.327], [-2.474, 5.606, 21.328], [-4.983, 1.349, 21.326], [-2.474, 2.768, 21.326], [-20.033, 4.183, 21.326], [-20.034, 1.346, 21.326], [-16.688, 4.18, 22.528], [-16.688, 1.342, 22.529], [-14.179, 2.759, 22.527], [-11.67, 4.181, 22.528], [-14.179, 5.597, 22.528], [-11.67, 1.343, 22.528], [-9.16, 2.766, 22.532], [-6.652, 4.188, 22.531], [-9.161, 5.603, 22.532], [-6.653, 1.35, 22.531], [-4.146, 2.768, 22.53], [-1.638, 4.186, 22.53], [-4.145, 5.606, 22.53], [-1.637, 1.348, 22.53], [-19.197, 2.762, 22.529], [-19.197, 5.601, 22.528], [-15.85, 5.596, 23.732], [-15.85, 2.759, 23.731], [-13.342, 4.178, 23.732], [-10.832, 5.602, 23.732], [-13.34, 1.339, 23.731], [-10.832, 2.763, 23.733], [-8.322, 4.187, 23.735], [-5.816, 5.608, 23.734], [-8.323, 1.35, 23.735], [-5.815, 2.771, 23.734], [-3.309, 4.188, 23.733], [-0.801, 5.604, 23.734], [-3.308, 1.349, 23.733], [-0.801, 2.766, 23.733], [-18.36, 4.179, 23.731], [-18.361, 1.342, 23.732], [-17.499, 5.589, 26.007], [-17.498, 2.753, 26.003], [-14.983, 4.169, 26.008], [-12.463, 5.59, 26.009], [-14.984, 1.33, 26.006], [-12.465, 2.746, 26.006], [-9.958, 4.183, 26.013], [-7.446, 5.614, 26.016], [-9.953, 1.343, 26.014], [-7.452, 2.778, 26.018], [-4.944, 4.202, 26.012], [-2.446, 5.608, 26.012], [-4.943, 1.367, 26.014], [-2.442, 2.774, 26.012], [-20.005, 4.185, 26.012], [-20.007, 1.35, 26.011]]}}], "notes_on_the_results": {"notes": ["at electron barriers under 0.28 eV the Fermi level is inside r²SCAN's own conduction band, whose electrons may hold the barrier up", "a negative interface energy may mean that the two crystals gain by reacting, or may come from where a free chemical potential was put in its range. The barrier is that of the arrangements found, and another search could give a different one", "the search could add or remove atoms at the chemical potentials given, as if from a reservoir, and the interface energy includes what that gained; had the two crystals been their only source, with pure elements left over, the same cells would give 1.61 J/m², or less if those elements reacted in turn"]}, "run_times": ["structure search with the learned potential PET-MAD, 3 runs (296 to 320 atoms): 1,494 to 2,014 s each on 16 vCPUs (AMD EPYC).", "r²SCAN relaxation in our DFT code, 2 runs (296 to 320 atoms): 984 to 1,075 s each on 60 vCPUs (AMD EPYC).", "r²SCAN single point in our DFT code (296 atoms): 1,709 s on 60 vCPUs (AMD EPYC).", "r²SCAN single point in our DFT code (320 atoms): 500 s on 60 vCPUs (AMD EPYC)."]}